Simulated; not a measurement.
{"formula": "La(HCO2)3", "space_group": "R3m", "property": "lattice thermal conductivity", "of": {"temperature_K": 600}, "method": {"name": "the phonons' Boltzmann equation with three-phonon, four-phonon and isotope scattering, and wave-like tunnelling between branches, on forces from r²SCAN", "program": "The DFT code, phono3py 4.13 and FourPhonon 1.3, with our own scripts for the force constants", "known_error": "In our tests near 300 K, some in PBEsol, crystals that were too anharmonic for this method or had imaginary modes came out at 0.3 to 4 times the measured value."}, "notes": ["The crystal is taken as perfectly ordered, and any mixing of its elements on one kind of site, as in a solid solution, would usually lower the conductivity, and greatly if their masses differ widely.", "An element's sites are numbered in the order in which the structure lists them.", "Wavevectors q are in the reciprocal axes of the conventional cell. After ≡ comes the shortest equivalent one.", "The remaining notes are on the crystal's structure and ground state.", "The gap in r²SCAN is typically 20 to 30% too narrow, by our tests."], "caution": "Some of these results are doubtful; see the notes after them.", "values": {"conductivity_W_per_m_K": null}, "structure": {"cell": {"a": 10.729, "c": 4.171}, "sites": [["La", "3a", 0, 0, 0], ["H", "9b", 0.1616, 0.8384, 0.4569], ["C", "9b", 0.1805, 0.8195, 0.2071], ["O", "9b", 0.135, 0.865, 0.9861], ["O", "9b", 0.248, 0.752, 0.1638]], "relaxed_in": "r²SCAN", "starting_structure": "a calculated one from the Materials Project"}, "ground_state": {"method": "r²SCAN", "program": "dft", "energy_above_hull_meV_per_atom": 123, "magnetic_order": "none"}, "notes_on_the_results": {"notes": ["The conductivity isn't settled, since the calculation gives its phonons a mean width of 73.5% of their frequencies, counting none as over 100%, which is too wide for the method, whose limit is 8%. That width may be the method's error, since the crystal has stiff bonds, with phonons up to 3021 cm⁻¹, and where such bonds swing, as in a molecular ion, this method can overstate four-phonon scattering. Without four-phonon scattering, whose calculated rates are unsure once they are so high, the mean width would be 3.8%. The fitted force constants give no imaginary phonon.", "The solution itself came to 1.54 W/(m K), as a mean over directions. That and the figures below may be far off, and count as no values. In our tests, crystals that were too anharmonic mostly came out at 0.4 to 0.9 times their measured conductivities, but CuI at 4 times. The force constants were fitted to the forces in 108 randomly displaced supercells, with Born charges found by perturbation theory with r²SCAN.", "By direction, the solution came to 1.10 W/(m K) in the plane of a and b, and 2.41 along c.", "The heat capacity is 2.81 MJ/(m³ K). In displacements as large as classical thermal motion's, the cubic forces are 20% of the harmonic ones. The strongest bonds set that figure, which says little of a loosely held atom. Over all the modes, most of which carry little heat, the phonons' widths are on average 73.5% of their frequencies, and would be 3.8% without four-phonon scattering. Four-phonon collisions make 70% of the scattering of those that carry the heat.", "Half of the heat is carried by phonons below 42 cm⁻¹, and nine tenths below 99, in a spectrum that reaches 3021 and whose widest gap runs from 1687 to 3019. Half is carried by free paths of over 3.9 nm, in modes that hold 0.27% of the heat capacity. Half is carried by phonons that are faster than 2.9 km/s, and half by those that live longer than 0.93 ps. These medians follow whichever modes still carry the heat, so more scattering can raise them. Those figures are of the mean over directions. In the worst one, half of the heat is carried by modes that hold 0.17% of the heat capacity, and the carriers' velocities have a median component that way of 2.1 km/s, and their lifetimes a median of 0.89 ps. In the best, those are 0.15%, 2.7 km/s and 1.4 ps.", "By frequency, in steps of 25 cm⁻¹ from zero, the shares of the heat are 21, 38, 23, 8, 3, 1, 1, 0, 0 and 0%, with 5% above 250. By branch, counted from the lowest at each wavevector, the first 6 carry 27, 37, 25, 3, 0 and 0%, and the other 33 together 7%.", "These are the 8 modes with the largest shares of the heat on this mesh of 825 wavevectors, each with its number of equivalent wavevectors, its frequency, speed and lifetime, and their joint share: branch 2 at q = (1/5, 0, 0), ×6, 21 cm⁻¹, 3.0 km/s, 4.1 ps, 7.2%; branch 3 at q = (0, 0, 1/11), ×2, 43 cm⁻¹, 5.7 km/s, 2.5 ps, 6.2%; branch 3 at q = (1/5, 0, 0), ×6, 42 cm⁻¹, 5.5 km/s, 0.76 ps, 4.7%; branch 3 at q = (0, 1/5, 1/11), ×6, 60 cm⁻¹, 5.3 km/s, 0.90 ps, 4.6%; branch 2 at q = (0, 1/5, 1/11), ×6, 32 cm⁻¹, 3.1 km/s, 2.5 ps, 4.6%; branch 1 at q = (0, 0, 1/11), ×2, 21 cm⁻¹, 2.9 km/s, 6.2 ps, 3.9%; branch 2 at q = (0, 0, 1/11), ×2, 21 cm⁻¹, 2.9 km/s, 6.2 ps, 3.9%; branch 3 at q = (1/5, 0, 1/11), ×6, 55 cm⁻¹, 5.0 km/s, 0.81 ps, 3.7%. The modes nearest Γ also stand for the longer waves that the mesh misses, so their shares, and those of the lowest frequencies, depend on the mesh. The four-phonon rates are sampled at random, so the lifetime and share of a mode that is scattered mostly that way can be far off.", "It would be 60% higher without four-phonon scattering, the same with one isotope of each element, and the same by relaxation times. Tunnelling between modes gives 88% of it, or 1.3 W/(m K), which is left out of the shares of the heat above. Our own correction for the longest sound waves, which phono3py's mesh samples poorly, gives 3% of the conductivity. In grains of 100 nm, whose walls scatter every phonon, it is 1.52 W/(m K), or 99% as much. That includes 1.3 W/(m K) of tunnelling, which was calculated again with the walls' scattering added to the modes' widths. Of the heat in those grains, tunnelling aside, half is carried below 43 cm⁻¹ and nine tenths below 103, and the lowest three branches carry 89%. With tunnelling, the conductivity within such a grain is 1.09 W/(m K) along a, 1.09 along b and 2.39 along c. Tunnelling isn't calculated again for the mean values without four-phonon scattering and with one isotope of each element, but is held at 1.3 W/(m K).", "By the fitted force constants, the lowest optical mode at Γ is 115 cm⁻¹, moving the atoms mostly perpendicular to c, with 61% of its kinetic energy on O (57% on O1), 22% on C and 14% on La; and the lowest mode of the waves that double the cell, at q = (0, 1/2, 1) ≡ (1/2, 1/2, 0), is 58 cm⁻¹, with 68% of its kinetic energy on La and 25% on O (14% on O2 and 11% on O1). A mode can be low because its atoms are heavy, so these shares needn't show which atom is held most loosely.", "At 600 K its phonons are strongly damped. Heat then also shifts their frequencies, which is left out, and can change the value by a third or more. The widths and the four-phonon share may be too high, and the conductivity too low, since the crystal has stiff bonds, with phonons up to 3021 cm⁻¹, and where such bonds swing, as in a molecular ion, this method can overstate four-phonon scattering. Hydrogen's zero-point motion is large, and its effect on the force constants is left out. In our test, r²SCAN gave LiH 1.5 times its measured conductivity, and NaH 3 times a pressed pellet's.", "A separate calculation of its harmonic spectrum, by frozen waves, found no imaginary mode at its own wavevectors."]}, "run_times": {"this_property": ["Drawing of randomly displaced supercells: 3 s on 4 vCPUs (AMD EPYC).", "r²SCAN single point, 70 runs: from 9 s (39 atoms, 2×2×2 k-mesh) to 20 s (52 atoms, 2×2×2 k-mesh) on 4 vCPUs (AMD EPYC), summing to 16 min.", "r²SCAN single point, 42 runs: from 6 s to 11 s (both of those: 65 atoms, 2×2×2 k-mesh) on 16 vCPUs (AMD EPYC), summing to 5.6 min.", "r²SCAN DFPT permittivity and Born charges with their ground state (13 atoms, 112 k-points, further k-points of its own for the field's response): 13 s on 4 vCPUs (Intel Xeon 6975P-C).", "phono3py and FourPhonon, phonon Boltzmann transport with three-phonon scattering and randomly sampled four-phonon processes, after a fit of force constants to given forces (13 atoms, 825 three-phonon q-points): 3.3 min on 16 vCPUs (AMD EPYC).", "Together these used 3.5 vCPU-hours."]}}